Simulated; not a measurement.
{"material": "amorphous Sn₆₅Zn₁₉In₁₆ oxide", "family": "amorphous oxide semiconductors", "design": {"base": "Sn", "second": "Zn", "second_percent": 19, "third": "In", "third_percent": 16, "fourth": null, "fourth_percent": 0}, "nominal_atomic_percent": {"In": 5.86, "O": 63.37, "Sn": 23.81, "Zn": 6.96}, "method": "One cell of this glass, which learned potentials quenched from the melt and DFT then relaxed. One cell's values scatter about the glass's. Springs kept the hot anions from pairing. So fast a quench leaves more disorder than a real glass has, and the composition may really crystallise or unmix. VASP then calculated the cells in r²SCAN+rVV10 at one k-point, without spin. A cell counts as relaxed if no force is over 0.15 eV/Å. A learned potential proposes how the ions follow a strain or a field, and directions in which it slides are pinned. That can leave one cell's modulus a fifth too high. The moduli are Voigt's averages, an upper bound. Neighbours are counted within 1.32 times the cation's usual distance to its three nearest anions, and their means are over the cations. The mean bond length averages each kind of bond's median. The formation energy is from the elements' crystals and molecules, whose runs had their own cutoff and k-meshes, with no correction. The electrons' responses are plain r²SCAN's. ε∞ is from our DFT code, by perturbation theory on a 3×3×3 mesh, with the cells as VASP had relaxed them. The ions' part of κ is VASP's, with Born charges from a finite field at one k-point. The spectrum is VASP's, of independent electrons on a 3×3×3 mesh, with the empty bands raised by HSE06's shift. Tauc's line is fitted where α is 30,000 to 200,000 per cm, and no gap is given where it ends well below the cells' lowest transitions. The index is at 633 nm, from our DFT code's ε∞, with that spectrum's dispersion.", "check_against_measurements": {"summary": "Against measurements on dense films and bulk glasses of oxides and oxynitrides, this method's mean error, and its root-mean-square error in a change, were: density 1% low and 5% (45 cases); Young's modulus 18% low and 21% (29 cases); index 1% high and 3% (34 cases); dielectric constant κ 3% low and 37% (76 cases); Tauc gap 13% low and 23% (31 cases, and 1 with no value). Over amorphous materials of all sorts, they were 1% high and 2% for 50 bond lengths, and 1% high and 13% for 53 coordination numbers. No formation energy or thermal conductivity was compared. Those cases had ε∞ from VASP's finite field at one k-point, so the index and κ with our DFT code's ε∞ haven't been compared with measurements.", "properties": {"density": {"bar": "met", "least_change_taken_as_resolved": "12%"}, "Young's modulus": {"bar": "missed, with an error in a change of 21% (23% among films), against a bar of 11% and 64% for predicting no change", "least_change_taken_as_resolved": "26%"}, "refractive index": {"bar": "missed, with an error in a change of 4.1% among films, against a bar of 3.5% and 19% for predicting no change", "least_change_taken_as_resolved": "7%"}, "dielectric constant κ": {"bar": "missed, with an error in a change of 37% (45% among films), against a bar of 15% and 90% for predicting no change", "least_change_taken_as_resolved": "57%"}, "mean bond length": {"bar": "missed, with an error in a change of 2.7% among films, against a bar of 2% and 22% for predicting no change", "least_change_taken_as_resolved": "4%"}, "mean coordination number": {"bar": "missed, with an error in a change of 13% (15% among films), against a bar of 10% and 69% for predicting no change", "least_change_taken_as_resolved": "17%"}}}, "atoms_in_the_cell": {"In": 6, "O": 64, "Sn": 24, "Zn": 7}, "density_g_per_cm3": 6.43, "youngs_modulus_gpa": 115.773, "mean_coordination": 5.649, "mean_bond_length_angstrom": 2.077, "formation_energy_ev_per_atom": -1.733, "static_dielectric_constant": 13.739, "refractive_index": 2.14, "tauc_gap_ev": 2.221, "bulk_modulus_gpa": 100.807, "shear_modulus_gpa": 44.236, "electronic_dielectric_constant": 4.3, "hse06_gap_between_levels_at_gamma_ev": 1.889, "failures": [], "structure_from_the_learned_potential": {"cubic_cell_side_angstrom": 10.953, "positions_angstrom": {"In": [[0.5, 9.604, 3.038], [8.201, 8.574, 3.592], [3.262, 6.843, 2.956], [9.249, 1.479, 3.24], [1.098, 1.389, 6.001], [9.811, 3.961, 0.762]], "O": [[4.317, 8.151, 4.16], [1.641, 2.513, 2.578], [0.147, 8.248, 1.387], [7.842, 4.664, 0.771], [3.141, 0.957, 6.612], [1.537, 5.779, 2.094], [10.166, 3.917, 2.888], [2.781, 0.23, 1.452], [1.501, 3.382, 5.36], [1.024, 7.85, 9.388], [2.605, 5.454, 10.554], [8.734, 6.705, 2.697], [8.237, 3.051, 4.507], [3.845, 6.985, 8.806], [1.974, 6.71, 6.574], [0.211, 0.55, 10.306], [2.809, 5.21, 4.228], [9.607, 2.961, 7.205], [1.703, 8.204, 4.03], [9.394, 8.907, 10.027], [8.471, 5.124, 6.113], [2.92, 2.092, 10.217], [10.82, 5.712, 4.632], [6.188, 9.893, 5.823], [8.58, 0.732, 9.609], [8.716, 9.028, 7.195], [0.941, 4.772, 8.154], [6.447, 2.646, 10.288], [2.738, 10.001, 9.27], [4.572, 5.82, 6.103], [5.602, 5.431, 9.904], [3.494, 4.117, 7.933], [8.205, 10.666, 4.189], [3.771, 9.016, 6.658], [9.069, 1.959, 1.212], [2.827, 7.882, 0.882], [1.204, 1.99, 8.155], [10.165, 6.897, 7.161], [8.392, 5.876, 8.739], [4.289, 2.914, 2.974], [6.212, 7.251, 7.571], [6.85, 4.948, 3.504], [10.228, 1.02, 5.091], [6.357, 0.098, 0.202], [4.847, 6.193, 1.677], [4.98, 8.693, 10.751], [10.351, 0.034, 7.573], [10.105, 8.834, 4.604], [5.086, 0.784, 8.286], [10.33, 5.99, 0.06], [0.919, 9.01, 6.928], [6.309, 9.056, 2.718], [6.856, 1.529, 2.781], [10.862, 0.342, 2.06], [4.537, 0.306, 4.318], [1.88, 0.095, 4.277], [5.768, 2.595, 5.628], [7.499, 1.066, 6.835], [7.33, 7.366, 0.413], [7.293, 7.454, 5.157], [9.39, 3.58, 9.595], [8.647, 9.474, 1.512], [6.611, 4.028, 7.879], [0.731, 3.274, 0.041]], "Sn": [[5.252, 0.648, 6.294], [6.638, 9.228, 0.771], [5.365, 7.98, 5.812], [9.968, 4.872, 7.969], [7.682, 3.064, 6.46], [1.227, 1.448, 0.814], [10.444, 8.979, 8.396], [4.322, 6.759, 10.804], [2.069, 3.814, 9.495], [7.336, 4.326, 9.835], [2.523, 8.249, 8.025], [8.106, 7.063, 6.99], [1.147, 4.358, 3.462], [5.112, 5.502, 7.97], [0.437, 7.485, 5.495], [3.174, 1.295, 3.199], [10.155, 1.653, 8.859], [1.206, 6.8, 0.348], [6.1, 3.122, 3.691], [9.295, 7.642, 0.688], [2.668, 4.878, 6.202], [3.06, 0.889, 8.614], [8.906, 10.734, 6.083], [8.876, 5.102, 4.041]], "Zn": [[3.058, 9.54, 4.866], [3.361, 9.727, 0.201], [7.124, 1.803, 0.879], [6.682, 0.921, 9.349], [6.268, 10.741, 3.603], [9.453, 10.884, 0.301], [6.773, 5.966, 1.796]]}}, "structure_relaxed_by_dft": {"cubic_cell_side_angstrom": 10.903, "positions_angstrom": {"In": [[0.489, 9.566, 3.019], [8.143, 8.548, 3.562], [3.236, 6.806, 2.95], [9.209, 1.497, 3.211], [1.073, 1.357, 5.996], [9.772, 3.933, 0.769]], "O": [[4.304, 8.106, 4.14], [1.62, 2.497, 2.558], [0.14, 8.208, 1.378], [7.799, 4.626, 0.8], [3.13, 0.955, 6.58], [1.503, 5.732, 2.082], [10.102, 3.876, 2.894], [2.778, 0.212, 1.464], [1.485, 3.345, 5.346], [1.023, 7.823, 9.354], [2.597, 5.415, 10.517], [8.703, 6.676, 2.679], [8.186, 3.048, 4.488], [3.818, 6.926, 8.758], [1.982, 6.688, 6.535], [0.225, 0.511, 10.236], [2.797, 5.179, 4.217], [9.591, 2.949, 7.161], [1.688, 8.158, 3.998], [9.326, 8.853, 9.972], [8.44, 5.11, 6.105], [2.941, 2.069, 10.202], [10.764, 5.687, 4.618], [6.199, 9.832, 5.804], [8.56, 0.695, 9.534], [8.687, 9.011, 7.195], [0.959, 4.762, 8.112], [6.402, 2.637, 10.203], [2.716, 9.955, 9.232], [4.568, 5.779, 6.061], [5.578, 5.398, 9.867], [3.499, 4.067, 7.899], [8.148, 10.645, 4.126], [3.78, 8.992, 6.634], [9.007, 1.939, 1.181], [2.815, 7.842, 0.897], [1.228, 2.012, 8.145], [10.136, 6.875, 7.136], [8.37, 5.869, 8.729], [4.216, 2.927, 3.01], [6.188, 7.227, 7.557], [6.79, 4.965, 3.527], [10.175, 1.025, 5.045], [6.307, 0.103, 0.191], [4.812, 6.132, 1.681], [4.951, 8.64, 10.665], [10.348, 0.066, 7.508], [10.039, 8.828, 4.608], [5.078, 0.748, 8.248], [10.279, 5.945, 0.038], [0.933, 8.991, 6.889], [6.251, 9.009, 2.668], [6.777, 1.574, 2.756], [10.807, 0.346, 2.036], [4.514, 0.285, 4.292], [1.848, 0.085, 4.268], [5.721, 2.582, 5.625], [7.48, 1.052, 6.798], [7.286, 7.313, 0.373], [7.294, 7.415, 5.142], [9.349, 3.561, 9.548], [8.599, 9.424, 1.503], [6.599, 4.023, 7.839], [0.723, 3.236, 0.022]], "Sn": [[5.234, 0.621, 6.257], [6.605, 9.18, 0.726], [5.354, 7.935, 5.784], [9.935, 4.861, 7.925], [7.658, 3.042, 6.437], [1.235, 1.423, 0.794], [10.425, 8.993, 8.38], [4.301, 6.713, 10.759], [2.078, 3.782, 9.453], [7.31, 4.317, 9.801], [2.523, 8.213, 7.986], [8.081, 7.052, 6.993], [1.136, 4.323, 3.457], [5.099, 5.469, 7.932], [0.434, 7.462, 5.472], [3.139, 1.285, 3.207], [10.124, 1.658, 8.821], [1.196, 6.764, 0.346], [6.032, 3.145, 3.699], [9.245, 7.591, 0.675], [2.652, 4.844, 6.185], [3.07, 0.886, 8.583], [8.868, 10.668, 6.02], [8.824, 5.092, 4.037]], "Zn": [[3.044, 9.493, 4.847], [3.342, 9.675, 0.211], [7.04, 1.819, 0.867], [6.676, 0.903, 9.284], [6.226, 10.717, 3.514], [9.4, 10.847, 0.313], [6.731, 5.947, 1.798]]}}, "run_times": ["r²SCAN response to a field in our DFT code, 4 runs (101 atoms): 28 to 46 s each on one H100."]}